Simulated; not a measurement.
{"formula": "CaCoP4O12", "space_group": "C2/c", "property": "lattice thermal conductivity", "of": {"temperature_K": 300}, "method": {"name": "the phonons' Boltzmann equation with three-phonon, four-phonon and isotope scattering but none by spins, and wave-like tunnelling between branches, on forces from r²SCAN+U", "program": "The DFT code, and phono3py 4.13, with our own scripts for the force constants, the four-phonon rates and the isotopes' scattering", "known_error": "In our test of r²SCAN near 300 K on 44 crystals that are bonded in three dimensions, it lay typically 13% above single crystals' measured values and 50% above polycrystals', and one in ten was off by a factor of 2. None of those was a metal or a magnet, or held hydrogen. Our first tests had four-phonon rates from the quartic constants alone. With this record's method, on r²SCAN's or r²SCAN+rVV10's forces from the DFT code, 68 crystals' conductivities near 300 K lay a median of 12% above their measured values, and missed them by a factor of 1.3 on average. Most of those have no molecular ion."}, "notes": ["The crystal is taken as perfectly ordered, and any mixing of its elements on one kind of site, as in a solid solution, would usually lower the conductivity, and greatly if their masses differ widely.", "The conductivity is a mean over directions, for the perfect lattice as it is at 0 K, whether or not that survives to this temperature.", "The force constants were fitted to the forces in 70 randomly displaced supercells, with Born charges found by perturbation theory with PBEsol+U, on the crystal as relaxed in that, with a U of 3.32 eV on Co.", "The forces are those of the antiferromagnetic state that was calculated, at 0 K. Heat that the spins carry is left out, and so is their scattering of phonons. That scattering would lower the lattice's part, above all where the spins are disordered. In our test at 300 K, MnF₂, MnO and MnTe, and NiO and Fe₂O₃ with a U, came out at 0.7 to 1.4 times their measured conductivities, but Cr₂O₃ at 3.4 times.", "The strongest bonds set the cubic forces' share, which says little of a loosely held atom.", "The carriers' medians are weighted by the heat that each mode carries, and that of the free path needn't be the product of the other two. These medians follow whichever modes still carry the heat, so more scattering can raise them.", "Branches are counted from the lowest at each wavevector.", "The phonons' mesh has 150 wavevectors, and a listed mode's share of the heat is that of all its equivalent wavevectors together. The modes nearest Γ also stand for the longer waves that the mesh misses, so their shares, and those of the lowest frequencies, depend on the mesh.", "Tunnelling between branches is in the conductivity, and is left out of the shares of the heat and of the medians.", "An element's sites are numbered in the order in which the structure lists them.", "The heat capacity and the diffusivity too are the vibrations' alone.", "Wavevectors q are in the reciprocal axes of the conventional cell.", "The remaining notes are on the crystal's structure and ground state.", "In our tests on oxides, the gap in r²SCAN with a U missed measured ones by 0.5 eV on average, and was about as often too wide as too narrow.", "r²SCAN+U can choose the wrong magnetic order, or give one to a crystal that really has none."], "structure": {"cell": {"a": 12.231, "b": 8.715, "c": 9.918, "beta": 118.65}, "sites": [["Ca", "4e", 0, 0.5499, 0.25], ["Co", "4c", 0.25, 0.25, 0], ["P", "8f", 0.0029, 0.2206, 0.471], ["P", "8f", 0.1916, 0.0025, 0.6965], ["O", "8f", 0.0392, 0.3607, 0.4199], ["O", "8f", 0.0558, 0.2376, 0.9264], ["O", "8f", 0.0868, 0.1191, 0.1761], ["O", "8f", 0.1228, 0.1128, 0.5512], ["O", "8f", 0.2111, 0.4193, 0.8274], ["O", "8f", 0.233, 0.0855, 0.8424]], "relaxed_in": "r²SCAN+U (U = 2.3 eV on Co)", "starting_structure": "a calculated one from the Materials Project"}, "values": {"conductivity_W_per_m_K": 2.0, "conductivity_by_axis_W_per_m_K": {"a": 1.8, "b": 2.4, "c": 1.8}, "principal_conductivities_W_per_m_K": [1.8, 2.0, 2.4], "isotopically_pure_conductivity_W_per_m_K": 2.0, "conductivity_in_100_nm_grains_W_per_m_K": 1.7, "conductivity_by_axis_within_one_100_nm_grain_W_per_m_K": {"a": 1.5, "b": 1.9, "c": 1.6}, "frequency_below_which_heat_is_carried_in_100_nm_grains_cm-1": {"50%": 59, "90%": 224}, "percent_of_heat_by_the_lowest_three_branches_in_100_nm_grains": 58, "lattice_thermal_diffusivity_mm2_per_s": 1.0, "isochoric_heat_capacity_MJ_per_m3_K": 2.05, "heat_carriers": {"median_free_path_nm": 16, "median_speed_km_per_s": 2.6, "median_lifetime_ps": 6.0, "percent_of_heat_capacity_that_carries_half_the_heat": 0.73}, "frequency_below_which_heat_is_carried_cm-1": {"50%": 49, "90%": 204}, "percent_of_heat_by_frequency_cm-1": {"0 to 50": 50, "50 to 100": 24, "100 to 150": 9, "150 to 200": 7, "200 to 250": 4, "250 to 300": 1, "over 300": 5}, "percent_of_heat_by_branch": {"1": 30, "2": 20, "3": 15, "4": 1, "5": 1, "6": 2, "7 to 108": 31}, "modes_that_carry_the_most_heat": [{"branch": 3, "at": "q = (0, 1/5, 0)", "equivalent_wavevectors": 2, "frequency_cm-1": 48, "speed_km_per_s": 6.0, "lifetime_ps": 11, "percent_of_heat": 5.1}, {"branch": 1, "at": "q = (0, 0, 1/5)", "equivalent_wavevectors": 2, "frequency_cm-1": 24, "speed_km_per_s": 3.8, "lifetime_ps": 26, "percent_of_heat": 4.5}, {"branch": 2, "at": "q = (0, 1/5, 1/5)", "equivalent_wavevectors": 4, "frequency_cm-1": 33, "speed_km_per_s": 3.4, "lifetime_ps": 14, "percent_of_heat": 3.6}, {"branch": 1, "at": "q = (1/3, 1/5, 0)", "equivalent_wavevectors": 4, "frequency_cm-1": 39, "speed_km_per_s": 3.6, "lifetime_ps": 9.1, "percent_of_heat": 2.7}, {"branch": 1, "at": "q = (0, 1/5, 0)", "equivalent_wavevectors": 2, "frequency_cm-1": 22, "speed_km_per_s": 3.0, "lifetime_ps": 25, "percent_of_heat": 2.6}, {"branch": 1, "at": "q = (0, 1/5, 1/5)", "equivalent_wavevectors": 4, "frequency_cm-1": 27, "speed_km_per_s": 2.6, "lifetime_ps": 18, "percent_of_heat": 2.6}, {"branch": 3, "at": "q = (1/3, 0, −1/5)", "equivalent_wavevectors": 2, "frequency_cm-1": 47, "speed_km_per_s": 4.3, "lifetime_ps": 8.7, "percent_of_heat": 2.5}, {"branch": 1, "at": "q = (1/3, 1/5, −1/5)", "equivalent_wavevectors": 4, "frequency_cm-1": 34, "speed_km_per_s": 2.7, "lifetime_ps": 14, "percent_of_heat": 2.4}], "heat_capacity_weighted_anharmonic_linewidth_percent_of_frequency": 2.2, "cubic_forces_at_classical_thermal_displacements_percent_of_harmonic": 13, "four_phonon_percent_of_heat_carrying_phonons_scattering": 15, "tunnelling_percent_of_conductivity": 20}, "ground_state": {"method": "r²SCAN+U", "program": "dft", "energy_above_hull_meV_per_atom": 0, "magnetic_order": "antiferromagnetic"}, "notes_on_the_results": {"notes": ["The isotopes' scattering is by Tamura's formula, with each atom's density of modes from our own sum over 9,259 wavevectors, in place of phono3py's widths.", "The four-phonon rates are our own sum of the golden rule. Beside the quartic constants, their amplitude has the cubic ones in second order, which cancel much of the quartic term where stiff bonds swing.", "Resonances, which the three-phonon rates already count, are subtracted from the four-phonon ones, and a rate that then falls below zero is set to zero.", "The direction of the lowest principal value lies 30° from a.", "The conductivity along a may not be converged, since the mesh of phonons has no more wavevectors along a than the coarser one that checks it.", "The value along b is rough, since in the relaxation-time approximation it changes by 22% between a coarser mesh of phonons and this one.", "The conductivity would be 15% higher without four-phonon scattering, and unchanged in the relaxation-time approximation.", "Our own correction for the longest sound waves, which phono3py's mesh samples poorly, gives 14% of the conductivity.", "The grains' walls are taken to scatter every phonon. The conductivity in grains includes 0.42 W/(m K) of tunnelling, which was calculated again with the walls' scattering added to the modes' widths. The values by axis within one grain include tunnelling.", "Tunnelling isn't calculated again for the mean values without four-phonon scattering and with one isotope of each element, but is held at 0.42 W/(m K).", "By the fitted force constants, the lowest optical mode at Γ is 70 cm⁻¹, with 81% of its kinetic energy on O (33% on O4 and 21% on O1) and 12% on Ca; and the lowest mode of the waves that double the cell, at q = (1/2, 1/2, 1/2), is 50 cm⁻¹, with 48% of its kinetic energy on O (11% on O1), 21% on P (12% on P1), 20% on Co and 11% on Ca. A mode can be low because its atoms are heavy, so these shares needn't show which atom is held most loosely.", "A separate calculation of its harmonic spectrum, by frozen waves, found no imaginary mode at its own wavevectors."]}, "run_times": {"this_property": ["Drawing of randomly displaced supercells: 5 s on 4 vCPUs (Intel Xeon).", "r²SCAN+U single point, 74 runs (spin-polarised): from 24 s (108 atoms, 2 k-points) to 7.9 min (180 atoms, 4 k-points) on 16 vCPUs (AMD EPYC), summing to 1.8 h.", "PBEsol+U single point, 3 runs (36 atoms, spin-polarised): from 12 s (18 k-points) to 36 s (84 k-points) on 16 vCPUs (AMD EPYC), summing to 63 s.", "PBEsol+U search for the lowest filling of the orbitals (36 atoms, 9 k-points, spin-polarised, light settings): 91 s on 4 vCPUs (AMD EPYC).", "PBEsol+U relaxation (36 atoms, 18 k-points, spin-polarised, 7 steps): 24 s on 16 vCPUs (AMD EPYC).", "PBEsol+U single point with band energies, 2 runs (36 atoms, 84 k-points, spin-polarised): 60 s (bands at 75 k-points) and 83 s (bands at 112 k-points) on 16 vCPUs (AMD EPYC).", "PBEsol+U DFPT permittivity and Born charges with their ground state (36 atoms, 18 k-points, further k-points of its own for the field's response, spin-polarised): 3.7 min on 16 vCPUs (AMD EPYC).", "phono3py and our own script, phonon Boltzmann transport with three-phonon scattering and randomly sampled four-phonon processes, after a fit of force constants to given forces (36 atoms, 150 three-phonon q-points): 21 min on 16 vCPUs (AMD EPYC).", "Together these used 36 vCPU-hours."]}}